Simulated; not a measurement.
{"formula": "Sc2Cu3Zn", "space_group": "P6_3/mmc", "property": "relaxed structure and formation energy", "method": {"name": "r²SCAN", "program": "dft", "known_error": "On alloys and other crystals with few anions or none in our tests, it missed measured formation enthalpies by 0.05 eV per atom and volumes by 1.5% on average. Its competing phases and elements may have used any of our builds. Put on one zero, their energies agreed within 0.13 meV per atom in nine of ten, but about one magnetic run in fifty ended in another state."}, "notes": ["A learned potential took the relaxation's first steps, and DFT finished it. No distortion of lower symmetry was looked for, except any that an order of spins or orbitals brings, so the crystal may be unstable against one.", "The hull is built from a list of measured and predicted phases of these elements, in the same method. Most of those were relaxed by a learned potential and then loosely by DFT, which in a few left the potential's cell as it was.", "In our tests the cohesive energies of 22 transition metals missed by 0.4 eV per atom on average, and a compound carries its elements' errors in proportion.", "The states at the Fermi level are averaged over about 0.1 eV.", "The formation energy is relative to hcp Sc (ferromagnetic in r²SCAN, unlike the real metal; the moments lower that metal by about 40 meV per Sc atom), fcc Cu and hcp Zn.", "Our list of phases has no other structure of this formula, so none was compared."], "values": {"formation_energy_eV_per_atom": -0.286, "energy_above_hull_meV_per_atom": 5, "cohesive_energy_eV_per_atom": 3.82, "band_gap_eV": 0.0, "states_at_fermi_level_per_eV_per_atom": 0.64, "unenhanced_sommerfeld_coefficient_mJ_per_K2_per_mol_of_atoms": 1.51, "density_g_per_cm3": 6.33, "volume_Å3_per_atom": 15.13, "magnetic_order": "none", "dimensions_of_bonding": 3, "is_polar": false, "nearest_neighbours_Å": {"Cu–Cu": 2.5, "Cu–Zn": 2.52, "Sc–Cu": 2.87}, "neighbours": {"Sc": "9 Cu (3 at 2.87 and 6 at 2.99 Å), 3 Zn at 2.97 Å and 4 Sc (3 at 3.08 and 1 at 3.14 Å)", "Cu": "4 Cu (2 at 2.50 and 2 at 2.59 Å), 2 Zn at 2.52 Å and 6 Sc (2 at 2.87 and 4 at 2.99 Å) [icosahedron]", "Zn": "6 Cu at 2.52 Å and 6 Sc at 2.97 Å [icosahedron]"}, "lowest_mixture_of_other_formulas": [{"formula": "ScCu2", "space_group": "I4/mmm", "share_of_atoms": 0.5, "formation_energy_eV_per_atom": -0.245, "structure_is_from": "the Materials Project"}, {"formula": "ScCuZn", "space_group": "P-62m", "share_of_atoms": 0.5, "formation_energy_eV_per_atom": -0.338, "structure_is_from": "OQMD"}], "energy_above_that_mixture_meV_per_atom": 5}, "structure": {"cell": {"a": 5.087, "c": 8.104}, "sites": [["Sc", "4f", "1/3", "2/3", 0.0563], ["Cu", "6h", 0.8306, 0.6612, 0.25], ["Zn", "2a", 0, 0, 0]], "relaxed_in": "r²SCAN", "before_relaxation": {"source": "a calculated one from the Alexandria database", "space_group": "P6_3/mmc", "cell": {"a": 5.142, "c": 8.166}, "sites": [["Sc", "4f", "1/3", "2/3", 0.0575], ["Cu", "6h", 0.8301, 0.6602, 0.25], ["Zn", "2a", 0, 0, 0]]}}, "notes_on_the_results": {"notes": ["The relaxed crystal is itself among the listed phases, one from Alexandria.", "No lower state came from starting with parallel or opposed spins."]}, "run_times": {"relaxation_and_ground_state": ["The learned potential PET-MAD, first guess at the structure, which DFT may not use (12 atoms): 13 s on 4 vCPUs (AMD EPYC).", "r²SCAN single point, 10 runs (12 atoms): from 9 s (245 k-points, light settings) to 23 s (245 k-points, spin-polarised, light settings) on 4 vCPUs (AMD EPYC), summing to 2.6 min.", "r²SCAN single point, 2 runs (24 atoms, 120 k-points, spin-polarised, light settings): 24 s each on 16 vCPUs (AMD EPYC).", "r²SCAN relaxation (12 atoms, 320 k-points, 5 steps): 9 s on 16 vCPUs (AMD EPYC).", "r²SCAN single point with band energies (12 atoms, 320 k-points, bands at 125 k-points): 11 s on 16 vCPUs (AMD EPYC).", "Together these used 29 vCPU-minutes."]}}